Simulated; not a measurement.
{"formula": "V4Mo4Cr", "space_group": "I4/mmm", "property": "magnetic moments under pressure", "method": {"name": "r²SCAN, from cells of slightly less and more volume with the shape and atoms relaxed, at 0 K", "program": "dft", "known_error": "In our tests of r²SCAN on three strongly magnetic metals, the net moment's fall with pressure was within 12% of the measured one in two of them, but three times too small in YFe₂, and in 29 crystals whose d ln m/d ln V was 1 or more, another meta-GGA found no magnetic order in half, and typically differed by a factor of two in the rest."}, "notes": ["The remaining notes are on the crystal's structure and ground state.", "r²SCAN puts the magnetic metals Cr, Fe and Co too low in energy beside many of their compounds, so one that has been made can seem unstable, most of all where that element is among its competing phases.", "r²SCAN can give a metal moments that are too large, or that the real one lacks, and can choose the wrong order."], "caution": "The crystal's structure or ground state is in some doubt; see the notes after the results.", "structure": {"cell": {"a": 9.123, "c": 3.055}, "sites": [["V", "8h", 0.3368, 0.3368, 0], ["Mo", "8i", 0.3279, 0, 0], ["Cr", "2a", 0, 0, 0]], "relaxed_in": "r²SCAN", "starting_structure": "a calculated one from the Alexandria database"}, "values": {"log_moment_slope_with_log_volume": 8.72, "hydrostatic_bulk_modulus_GPa": 209}, "ground_state": {"method": "r²SCAN", "program": "dft", "energy_above_hull_meV_per_atom": 46, "magnetic_order": "ferrimagnetic", "kind_of_order_is_decided_in_this_method": false}, "notes_on_the_results": {"notes": ["With 2% less and more volume (steps of 0.02 in ln V), and the shape and atoms relaxed, in the same magnetic order, the pressure changes by +4.39 and −3.96 GPa, which is a bulk modulus of 209 GPa. Each 1% of volume changes a by 0.33% and c by 0.34%.", "The integral of the spin density's size, which is 0.44 μB per atom, changes by −17.28% when squeezed and by +17.61% when stretched, so d ln m/d ln V is 8.72. The net moment changes by −0.040 and +0.066 μB per formula unit.", "The remaining notes are on the crystal's structure and ground state.", "The magnetic order is undecided, since the lowest states are too close to rank with confidence."]}, "run_times": {"this_property": ["r²SCAN relaxation in a fixed cell, 5 runs (9 atoms, 768 k-points, spin-polarised): from 19 s to 44 s (both of those: 4 steps) on 16 vCPUs, summing to 2.8 min."]}}